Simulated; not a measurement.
{"formula": "Ba3MnGe2O8", "space_group": "P-3m1", "property": "altermagnetism and spin splitting", "method": {"name": "r²SCAN+U (U = 1.7 eV on Mn)", "program": "dft", "known_error": "Its classing of a given order agreed with a second analysis for all 137 antiferromagnets in our tests, so it is as sure as the calculated order and structure."}, "notes": ["These values belong to the calculated collinear order, which may well not be the real one, and another order would have others.", "The remaining notes are on the crystal's structure and ground state.", "In our tests on oxides of divalent Mn or Ni, the gap in r²SCAN with a U was mostly too narrow, by up to 1.8 eV.", "r²SCAN+U can choose the wrong magnetic order, or give one to a crystal that really has none."], "structure": {"cell": {"a": 5.784, "c": 7.429}, "sites": [["Ba", "1a", 0, 0, 0], ["Ba", "2d", "1/3", "2/3", 0.3419], ["Mn", "1b", 0, 0, 0.5], ["Ge", "2d", "1/3", "2/3", 0.779], ["O", "2d", "1/3", "2/3", 0.0103], ["O", "6i", 0.1707, 0.8293, 0.6846]], "relaxed_in": "r²SCAN+U (U = 1.7 eV on Mn)", "starting_structure": "a calculated one from the Alexandria database"}, "values": {"is_altermagnet": false, "largest_spin_moment_within_a_sphere_μB": 4.27}, "ground_state": {"method": "r²SCAN+U", "program": "dft", "energy_above_hull_meV_per_atom": 4, "magnetic_order": "antiferromagnetic"}, "notes_on_the_results": {"notes": ["In the calculated order, spins are opposed in 2/3 of the Mn–Mn pairs at 5.78 Å and in all at 7.43 Å. The real crystal's pattern can be another.", "It isn't an altermagnet, since a translation takes one spin's atoms to the other's, which makes the two spins' bands the same at every k-point. None of the orders that were searched is one."]}}